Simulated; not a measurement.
{"formula": "Rb2ZnH4", "space_group": "Pnma", "property": "self-trapping of a carrier as a small polaron", "of": {"carrier": "electron"}, "method": {"name": "r²SCAN supercell at one k-point, searched from several distortions in PBEsol, with the carrier's self-interaction avoided by taking its energy from an orbital of the distorted, neutral cell and its forces from a run with a twentieth of it", "program": "VASP 6.6.1, with our DFT code for the permittivities", "known_error": "In 34 cases in oxides and halides, of which only three were free holes, it agreed with measurement on whether a carrier traps itself."}, "notes": ["A starting distortion around a single atom was calculated for Rb and Zn, and for no other element.", "Only a few of the crystal's bonds and sites were distorted, so a trap elsewhere isn't ruled out.", "The remaining notes are on the crystal's structure and ground state.", "The gap in r²SCAN is typically 20 to 30% too narrow, by our tests."], "values": {"trapping_energy_eV": 0.0}, "structure": {"cell": {"a": 8.142, "b": 5.997, "c": 10.55}, "sites": [["Rb", "4c", 0.0172, 0.25, 0.185], ["Rb", "4c", 0.3407, 0.25, 0.9045], ["Zn", "4c", 0.2578, 0.25, 0.5825], ["H", "4c", 0.1949, 0.25, 0.4337], ["H", "4c", 0.459, 0.25, 0.5937], ["H", "8d", 0.1835, 0.0261, 0.652]], "relaxed_in": "r²SCAN", "starting_structure": "a calculated one from the Materials Project"}, "ground_state": {"method": "r²SCAN", "program": "our DFT code", "energy_above_hull_meV_per_atom": 0, "magnetic_order": "none"}, "notes_on_the_results": {"notes": ["The supercell has 56 atoms, and its images lie 10.1 Å apart. In that cell, at one mean-value k-point, away from Γ, VASP relaxed four starting distortions with PBEsol, in which none bound the electron, and then the likeliest of them with r²SCAN. In r²SCAN, at that k-point, the undistorted cell's lowest empty orbital is 74% on Rb and 23% on Zn, counting only what lies within spheres about the atoms, which would miss much of it if it is s-like.", "No self-trapped electron was found. From the likeliest starting structure it spread too far to count as localised in both functionals, even when the forces that it exerts on the atoms were artificially increased. So the trapping energy is given as 0. A large polaron, wider than the cell, isn't ruled out."]}, "run_times": {"this_property": ["Our DFT code, r²SCAN single point (28 atoms, 24 k-points): 13 s on 4 vCPUs (AMD EPYC).", "Our DFT code, r²SCAN DFPT Γ-point phonons, permittivity and Born charges with their ground state (28 atoms, 24 k-points, further k-points of its own for the field's response): 58 s on 16 vCPUs (AMD EPYC)."]}}